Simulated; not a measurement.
{"fragment": "SiH4", "formula": "SiH4", "face": "IrSi(011)", "about": "Part of a network of reactions for the thermal atomic layer deposition of IrSi on itself. The slab was cut from the crystal at rev-vdW-DF2's lattice (a = 5.556, b = 3.295, c = 6.265 Å), and is 7.4 Å thick, with its lowest 50% of atoms held and Si outermost. In rev-vdW-DF2 it had the lowest surface energy, by only 1 to 3%, of 38 endings of 9 low-index faces that aren't polar, each in its smallest cell, at chemical potentials midway between those of the film's equilibria with its two neighbouring solids. In rev-vdW-DF2's tests of this slab with Cl, CO and an adatom, a finer k-mesh than the energies' moved an energy of adsorption by up to 0.03 eV (1.6%), and more held layers by 0.07 eV (4.1%), where the percentages are of those energies' mean size.", "method": "Plane-wave PAW DFT. rev-vdW-DF2 made the structures and vibrations, from starts that learned potentials proposed, and r²SCAN+rVV10, optB88-vdW and RPBE are single points on those structures. optB88-vdW is close kin to rev-vdW-DF2, so their agreement shows little, and RPBE has no dispersion, so it binds large fragments too weakly. A star marks what is adsorbed. Each fragment is alone in its cell on a clean face, where a film that grows is crowded and rough. Energies are electronic, with no zero-point energy unless they say so. The slab is Ir48Si48, with its lowest 48 atoms held, in a cell of 1.57 nm² by 25 Å, with a dipole correction. Its k-mesh is 2×2 shifted for structures and 2×2 shifted for energies, which are extrapolated from a Gaussian smearing of 0.2 eV. Each energy had a search for lower electronic states. rev-vdW-DF2's also tested for a magnet, and the other methods have spin only where it found one. Free molecules and solids were relaxed in rev-vdW-DF2 too, in cells and meshes of their own, and each method has one cutoff for them and the slab. Atoms count as bonded within 1.22 times the sum of their covalent radii plus 0.1 Å, and hollows of different stacking aren't told apart. Wavenumbers are with the slab held still, so by the reduced mass the stretch of a bond to one of its atoms is too low, by up to about half where that atom is much the lighter.", "search": "The learned potential PET-MAD relaxed 32 starts, which were made by bringing the free molecule down onto the face, so a form that lies behind a barrier isn't among them. It then tried 16 changes to the lowest. Another learned potential relaxed 96 more starts. DFT relaxed 5 of the proposed structures.", "known_errors": ["Against 9 binding energies of H, O and small molecules on Ru, Rh and Ir, derived from measurements, the mean absolute error was 0.33 eV (29% of the mean size) in rev-vdW-DF2, 0.49 (43%) in r²SCAN+rVV10, 0.33 (29%) in optB88-vdW and 0.29 (25%) in RPBE. In rev-vdW-DF2, all of them were too strong. RPBE's error is mostly that of NH₃ and two alkanes, which it binds too weakly or not at all. In rev-vdW-DF2, 7 differences between them of over 0.2 eV (0.61 on average) were 25% off, and 100% had the right sign. So rev-vdW-DF2 missed our pass mark (0.2 eV and 25%, with differences under 50% off and 85% right in sign). Trends between faces are barely tested. No measured case had a halogen, a precursor or a large ligand, or was on Mo or a compound.", "A random 75 early fragments were searched again, about three times as hard and from another seed. In rev-vdW-DF2 that found a state over 0.1 eV lower (3% of a mean formation energy) in 6 of them, by at most 0.8 eV. The larger ones among them had had about 50 to 65 starts on PET-MAD, where later ones have 112."], "first_starts_that_became_something_else_on_PET-MAD": {"SiH3* + H*": 2}, "adsorption_energy_eV": {"reaction": "SiH4(g) → SiH4*", "rev-vdW-DF2": -0.24, "r²SCAN+rVV10": -0.28, "optB88-vdW": -0.28, "RPBE": 0.14, "range": "0.42 eV, 179% of their mean size (0.04 eV without RPBE)", "signs": "differ, but only by RPBE's"}, "desorption": {"about": "Whole, by detailed balance with an ideal gas, assuming that every collision sticks with no barrier, on 15 sites a nm². It may react sooner. The adsorbate's atoms vibrate harmonically on a rigid slab, with imaginary modes and those under 50 cm⁻¹ raised to that, which understates the entropy of what is loosely bound.", "°C": [200, 300, 400], "rev-vdW-DF2_zero_point_change_on_adsorbing_eV": 0.02, "free_energy_of_adsorption_at_10_Pa_eV": {"rev-vdW-DF2": [0.7, 0.89, 1.06], "r²SCAN+rVV10": [0.66, 0.84, 1.02], "optB88-vdW": [0.66, 0.85, 1.02]}, "log10_rate_constant_per_s": {"rev-vdW-DF2": [11.6, 11.9, 12.0], "r²SCAN+rVV10": [11.2, 11.5, 11.7], "optB88-vdW": [11.2, 11.6, 11.8], "range": [0.4, 0.4, 0.3]}, "unbound_at_this_structure_or_too_weakly_bound_for_a_rate_in": ["RPBE"]}, "in_rev-vdW-DF2": {"bonded": "no bond to the slab", "bonds_to_the_slab_Å": "none, and the nearest contact is 2.67 Å", "own_bonds_Å": {"Si1–H2": 1.49, "Si1–H3": 1.49, "Si1–H4": 1.5, "Si1–H5": 1.49}, "bader_charge_e": -0.0, "bader_charges_e": {"Si1": 2.61, "H2": -0.65, "H3": -0.65, "H4": -0.66, "H5": -0.65}, "work_function_eV": {"clean": 4.95, "with_it": 4.83}, "largest_move_of_a_slab_atom_Å": 0.01, "wavenumbers_cm-1": "42 47 65 106 143 177 848 872 880 926 928 2097 2152 2164 2180", "structure_Å": "Si1 0.00 0.00 3.03; H2 1.39 -0.01 2.50; H3 -0.77 -1.15 2.47; H4 -0.67 1.27 2.60; H5 0.01 -0.06 4.52"}, "doubts": ["Some of these results are doubtful; see the notes after them."], "notes_on_the_results": {"doubts": ["In DFT 3 of its 5 starts didn't stay whole, and the lowest of those became SiH3* + H*, so this minimum may be a high and short-lived one, whose energy is no guide to how strongly the face binds it."]}, "run_times": ["a search for a fragment's poses with the learned potential PET-MAD (101 atoms): 160 s on 16 vCPUs (AMD EPYC).", "relaxations with a learned potential, and not DFT (101 atoms): 11 s on one shared H100.", "rev-vdW-DF2 relaxation of a slab, 6 runs (96 to 101 atoms): 55 to 731 s each on 16 vCPUs (AMD EPYC, Intel Xeon).", "rev-vdW-DF2 single point on a slab, with a search for lower electronic states, 3 runs (96 to 101 atoms): 29 to 268 s each on 16 vCPUs (AMD EPYC).", "r²SCAN+rVV10 single point on a slab, with a search for lower electronic states, 2 runs (96 to 101 atoms): 109 to 116 s each on 16 vCPUs (AMD EPYC).", "optB88-vdW single point on a slab, with a search for lower electronic states, 2 runs (96 to 101 atoms): 31 to 57 s each on 16 vCPUs (AMD EPYC).", "RPBE single point on a slab, with a search for lower electronic states, 2 runs (96 to 101 atoms): 21 to 26 s each on 16 vCPUs (AMD EPYC).", "rev-vdW-DF2 force constants of an adsorbate by finite differences in the DFT code (101 atoms): 437 s on 16 vCPUs (AMD EPYC)."]}